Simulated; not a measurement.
{"step": "CHCH2CHC* → CCH2CHC* + H*", "face": "Rh(211)", "about": "Part of a network of reactions for the thermal atomic layer deposition of Rh on itself. The slab was cut from the crystal at rev-vdW-DF2's lattice (a = 3.811 Å), and is 8.4 Å thick, with its lowest 50% of atoms held. It has (111) terraces three atoms wide, between (100) steps. In rev-vdW-DF2's tests of this slab with Cl, CO and an adatom, a finer k-mesh than the energies' moved an energy of adsorption by up to 0.02 eV (1.3%), a wider cell (where the site was the same) by 0.006 eV (0.4%), and more held layers by 0.03 eV (1.7%), where the percentages are of those energies' mean size. The clean slab has no moment in rev-vdW-DF2, but r²SCAN+rVV10 has a magnetic state that is 2 meV an atom lower, which isn't used.", "method": "Plane-wave PAW DFT in our DFT code. rev-vdW-DF2 made the structures and vibrations, from starts that learned potentials proposed, and r²SCAN+rVV10, optB88-vdW and RPBE are single points on those structures. optB88-vdW is close kin to rev-vdW-DF2, so their agreement shows little, and RPBE has no dispersion, so it binds large fragments too weakly. A star marks what is adsorbed. Each fragment is alone in its cell on a clean face, where a film that grows is crowded and rough. Energies are electronic, with no zero-point energy unless they say so. The slab is Rh72, with its lowest 36 atoms held, in a cell of 1.07 nm² by 25 Å, with a dipole correction. Its k-mesh is 2×2 shifted for structures and 3×3 for energies, which are extrapolated from a Gaussian smearing of 0.2 eV. Each energy had a search for lower electronic states. rev-vdW-DF2's also tested for a magnet, and the other methods have spin only where it found one. Wavenumbers are with the slab held still, so by the reduced mass the stretch of a bond to one of its atoms is too low, by up to about half where that atom is much the lighter. Reactants and products are each at their lowest found, and apart, from runs that aren't among those timed here. Atoms count as bonded within 1.22 times the sum of their covalent radii plus 0.1 Å, and hollows of different stacking aren't told apart.", "search": "The learned potential PET-MAD began 18 scans and 40 guesses with the bonds half made, and refined the lowest, which it also tried at 24 other places. Another learned potential climbed from 32 copies of the lowest tops. DFT tried 3 of the lowest paths, and a lower one may exist. Moves between sites and conformers are taken to be faster than the step. One calculator jumped between all these structures, which is the likely cause of any warning on its trajectory's energy.", "known_errors": ["Against 15 barriers of small molecules on Ru, Rh, Ir and NiAl, derived from measurements (three are those of functionals that match molecular beams, one of them RPBE), the mean absolute error was 0.41 eV (46% of the mean size) in rev-vdW-DF2, 0.50 (55%) in r²SCAN+rVV10, 0.35 (39%) in optB88-vdW and 0.16 (18%) in RPBE. On average rev-vdW-DF2 put the 7 from the gas 0.56 eV (77%) too low, the 5 splittings on the surface 0.29 eV (31%) too low and the 3 recombinations 0.28 eV (22%) too high. In rev-vdW-DF2, 29 differences between them of over 0.2 eV (0.87 on average) were 58% off, and 86% had the right sign. So rev-vdW-DF2 missed our pass mark (0.2 eV and 25%, with differences under 50% off and 85% right in sign). RPBE met it. Trends between faces are barely tested. No measured case had a halogen, a precursor or a large ligand, or was on Mo or a silicide.", "A random 162 steps were searched again on PET-MAD alone, about three times as hard and from another seed. In rev-vdW-DF2 its top was over 0.1 eV lower (about 14% of a typical barrier) in 24, and that much higher in 11. Only 10 of the lower ones were converged saddles that lead to the products, and those were at most 0.5 eV lower.", "As a test of the program alone, VASP made r²SCAN+rVV10 single points on the same structures for 1099 steps of smaller fragments without spin. Its barriers differed from our DFT code's by a mean 0.004 eV (0.6% of their mean size), and by at most 0.03."], "outcome": "The top is a saddle that was converged on DFT's forces, with a negative curvature along its mode. DFT relaxations from its two sides gave the structures before and after it. Those could stop at 0.05 eV/Å, so either may be a shelf and no true minimum.", "top_above_the_reactants_eV": {"rev-vdW-DF2": 0.47, "r²SCAN+rVV10": 0.44, "optB88-vdW": 0.58, "RPBE": 0.52, "range": "0.14 eV, 28% of their mean size (0.14 eV without RPBE)"}, "reaction_energy_eV": {"rev-vdW-DF2": -0.42, "r²SCAN+rVV10": -0.6, "optB88-vdW": -0.29, "RPBE": -0.2, "range": "0.40 eV, 106% of their mean size (0.31 eV without RPBE)", "signs": "agree"}, "rates": {"about": "By transition-state theory, at kT/h over the highest in free energy of the top and the two sides, with no tunnelling, diffusion or count of equivalent paths. Where two fragments meet, a constant is per site, and is to be multiplied by both coverages. The adsorbate's atoms vibrate harmonically on a rigid slab, with imaginary modes and those under 50 cm⁻¹ raised to that, which understates the entropy of what is loosely bound.", "°C": [200, 300, 400], "forward": {"rev-vdW-DF2_zero_point_change_to_the_top_eV": -0.13, "rev-vdW-DF2_prefactor_over_the_top_at_300_°C_per_s": "9.5e+12", "log10_rate_constant_per_s": {"rev-vdW-DF2": [9.2, 9.9, 10.4], "r²SCAN+rVV10": [9.5, 10.2, 10.7], "optB88-vdW": [8.0, 9.0, 9.6], "RPBE": [8.8, 9.6, 10.1], "range": [1.5, 1.2, 1.1], "range_without_RPBE": [1.5, 1.2, 1.1]}}, "backward": {"rev-vdW-DF2_zero_point_change_to_the_top_eV": -0.02, "rev-vdW-DF2_prefactor_over_the_top_at_300_°C_per_s": "8.8e+12", "log10_rate_constant_per_s": {"rev-vdW-DF2": [3.6, 5.3, 6.5], "r²SCAN+rVV10": [2.1, 4.0, 5.4], "optB88-vdW": [3.8, 5.4, 6.6], "RPBE": [5.6, 6.9, 7.8], "range": [3.5, 2.9, 2.4], "range_without_RPBE": [1.7, 1.4, 1.2]}}}, "in_rev-vdW-DF2": {"apart": {"CHCH2CHC*": "C to 3 Rh; C to 1 Rh; C to 2 Rh", "CCH2CHC*": "C to 3 Rh (×2); C to 1 Rh", "H*": "H to 2 Rh"}, "along_the_path": {"before": {"eV_against_the_top_on_the_structures_mesh": -0.22, "parting_C7–H8_Å": 1.15, "bonded": "C to 3 Rh (×2); C to 1 Rh; H to 1 Rh"}, "top": {"eV_against_the_top_on_the_structures_mesh": 0.0, "parting_C7–H8_Å": 1.56, "bonded": "C to 3 Rh (×2); C to 1 Rh; H to 1 Rh"}, "after": {"eV_against_the_top_on_the_structures_mesh": -0.59, "parting_C7–H8_Å": 3.14, "bonded": "C to 3 Rh (×2); C to 1 Rh; H to 2 Rh"}}, "at_the_top": {"bonds_to_the_slab_Å": {"C1–Rh(s)": [1.95, 1.98, 2.07], "C2–Rh(s)": [2.35], "C7–Rh(s)": [2.0, 2.01, 2.03], "H8–Rh(s)": [1.64]}, "own_bonds_Å": {"C1–C2": 1.4, "C2–H3": 1.09, "C2–C4": 1.53, "C4–H5": 1.11, "C4–H6": 1.1, "C4–C7": 1.53}, "bader_charge_e": -0.53, "bader_charges_e": {"C1": -0.34, "C2": -0.06, "H3": 0.07, "C4": 0.06, "H5": 0.04, "H6": 0.04, "C7": -0.31, "H8": -0.02}, "work_function_eV": {"clean": 5.15, "with_it": 4.77}, "d_band_centre_of_the_bonded_atoms_when_clean_eV": -1.7, "largest_move_of_a_slab_atom_Å": 0.15, "wavenumbers_cm-1": "735i 164 258 264 322 366 420 461 481 563 668 759 877 908 1010 1091 1139 1202 1348 1392 1842 2879 2936 3051", "structure_Å": "C1 0.00 0.00 1.01; C2 -0.36 -1.17 1.69; H3 -1.30 -1.30 2.22; C4 0.84 -2.05 2.07; H5 1.22 -1.73 3.06; H6 0.56 -3.11 2.15; C7 1.89 -1.81 0.98; H8 3.24 -2.19 1.67; Rh(s) -0.79 -1.02 -0.61; Rh(s) 1.74 -0.04 0.05; Rh(s) -0.48 1.65 0.10; Rh(s) 1.30 -2.73 -0.71; Rh(s) 3.72 -1.91 0.13"}}, "run_times": ["a search for a fragment's poses with the learned potential PET-MAD (80 atoms): 538 s on 16 vCPUs (AMD EPYC).", "a search for a step's saddles with the learned potential PET-MAD (80 atoms): 726 s on 16 vCPUs (Intel Xeon).", "rev-vdW-DF2 search for a saddle and its ends in our DFT code, with the learned potential PET-MAD choosing the steps (80 atoms): 928 s on 16 vCPUs (Intel Xeon).", "rev-vdW-DF2 relaxation of a slab in our DFT code (72 atoms): 34 s on 16 vCPUs (AMD EPYC).", "rev-vdW-DF2 single point on a slab in our DFT code, with a search for lower electronic states, 3 runs (72 to 80 atoms): 25 to 491 s each on 16 vCPUs (AMD EPYC).", "r²SCAN+rVV10 single point on a slab in our DFT code, with a search for lower electronic states, 2 runs (72 to 80 atoms): 122 to 237 s each on 16 vCPUs (AMD EPYC).", "optB88-vdW single point on a slab in our DFT code, with a search for lower electronic states, 2 runs (72 to 80 atoms): 38 to 206 s each on 16 vCPUs (AMD EPYC, Intel Xeon).", "RPBE single point on a slab in our DFT code, with a search for lower electronic states, 2 runs (72 to 80 atoms): 29 to 41 s each on 16 vCPUs (AMD EPYC).", "searches for saddles and their ends with a learned potential, and not DFT (80 atoms): 20 s on one shared H100.", "rev-vdW-DF2 force constants of an adsorbate by finite differences in our DFT code, 2 runs (80 atoms): 371 to 484 s each on 16 vCPUs (AMD EPYC)."]}